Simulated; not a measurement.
{"formula": "YbCo2Al8", "space_group": "Pbam", "property": "plasma frequency and Fermi velocity", "method": {"name": "r²SCAN", "program": "The DFT code and BoltzTraP2 26.3.1", "known_error": "In our tests on 28 metals, its plasma frequencies missed the measured ones by 13% in the median and were mostly too high, most of all in the magnets Fe and FeSn, at 1.7 and 2.6 times the measured."}, "notes": ["BoltzTraP2 interpolated the bands from 1008 irreducible k-points. The sums over the Fermi surface are at 300 K, without spin–orbit coupling. The plasma frequency is Drude's, unscreened. All electrons are taken to have one mean free path λ, which isn't calculated. Correlations that make electrons heavier are left out.", "The remaining notes are on the crystal's structure and ground state.", "r²SCAN binds trivalent Yb too weakly, by about 0.6 eV for each Yb atom beyond its usual error, and divalent YbCl₂ by 0.4, in our tests against measurement. It also puts Yb's filled 4f levels too high, which narrows the gap of a compound of divalent Yb or closes it."], "values": {"plasma_frequency_eV": 2.47, "rms_fermi_velocity_1e5_m_per_s": 3.98, "resistivity_times_mean_free_path_1e-16_ohm_m2": 34.9, "lowest_plasma_frequency_eV": 1.15, "highest_plasma_frequency_eV": 3.84, "resistivity_times_mean_free_path_along_best_axis_1e-16_ohm_m2": 15.9, "resistivity_times_mean_free_path_along_worst_axis_1e-16_ohm_m2": 108}, "structure": {"cell": {"a": 12.295, "b": 14.282, "c": 3.926}, "sites": [["Yb", "4g", 0.1585, 0.181, 0], ["Co", "4g", 0.0344, 0.593, 0], ["Co", "4g", 0.1502, 0.9023, 0], ["Al", "2a", 0, 0, 0], ["Al", "2d", 0, 0.5, 0.5], ["Al", "4g", 0.096, 0.7461, 0], ["Al", "4g", 0.1611, 0.4551, 0], ["Al", "4h", 0.0245, 0.8673, 0.5], ["Al", "4h", 0.0479, 0.3199, 0.5], ["Al", "4h", 0.1609, 0.6206, 0.5], ["Al", "4h", 0.1679, 0.0078, 0.5], ["Al", "4h", 0.2354, 0.8255, 0.5]], "relaxed_in": "r²SCAN", "starting_structure": "a measured one from the Crystallography Open Database"}, "ground_state": {"method": "r²SCAN", "program": "dft", "energy_above_hull_meV_per_atom": 0, "magnetic_order": "none"}, "notes_on_the_results": {"notes": ["The plasma frequency is 3.84 eV along c, 1.50 along b and 1.15 along a, with a root mean square of 2.47. On their own k-mesh, these sums have 0.23 states per eV and atom at the Fermi level.", "The resistivity times λ is 15.9 × 10⁻¹⁶ Ω m² along c, 72.8 along b and 108 along a, with a harmonic mean of 34.9.", "The remaining notes are on the crystal's structure and ground state.", "Spin–orbit coupling takes the ground state's density of states at the Fermi level from 0.25 to 0.36 per eV per atom."]}, "run_times": {"this_property": ["r²SCAN single point with band energies, 11 runs (44 atoms, 84 k-points): from 28 s (bands at 30 k-points) to 2.0 min (bands at 396 k-points) on 16 vCPUs (AMD EPYC), summing to 16 min.", "BoltzTraP2, band interpolation and Boltzmann transport, 5 runs (44 atoms, 32 bands): from 5 s (159 irreducible k-points) to 22 s (1,008 irreducible k-points) on 4 vCPUs (AMD EPYC), summing to 47 s.", "Together these used 4.3 vCPU-hours."]}}